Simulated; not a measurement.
{"formula": "Pt5ZnP", "space_group": "P4/mmm", "property": "electron–phonon coupling and superconductivity", "method": {"name": "Harmonic phonons and their coupling to the electrons by linear response in PBEsol, with spin–orbit coupling, and then the isotropic Eliashberg equations, with an assumed μ* of 0.13, the conventional value (arXiv:cond-mat/9604124), which we take at the phonons' root mean square energy", "program": "dft", "known_error": "In our tests on 11 heavy superconductors it gave 0.4 to 3.4 times the measured transition temperatures, and typically 0.8 times."}, "notes": ["The mesh of phonons stands for a supercell 12 Å wide. The electrons' smearing of 0.4 eV, with which the phonons were calculated, can hide a weak charge-density wave. For the sums over the Fermi surface, the phonons and their coupling were interpolated onto a much denser mesh.", "A transition temperature of zero means that none was found down to 0.1 K.", "It's in PBEsol since we don't run r²SCAN's linear response with spin–orbit coupling."], "caution": "Some of these results are doubtful; see the notes after them.", "values": {"electron_phonon_coupling_lambda": 0.32, "lambda_by_the_element_that_moves": {"Pt": 0.27, "Zn": 0.02, "P": 0.02}, "three_lowest_branches_share_of_lambda_percent": 35, "most_strongly_coupled_share_of_the_zone_that_gives_half_of_lambda_percent": 42, "superconducting_temperature_K": 0.0, "superconducting_temperature_at_other_mu_star_K": {"0.10": 0, "0.16": 0}, "superconducting_temperature_anisotropic_K": 0.0, "sommerfeld_coefficient_with_phonon_enhancement_mJ_per_K2_per_mol_of_formula_units": 10, "states_of_both_spins_at_fermi_level_per_eV_per_atom": 0.48, "plasma_energy_eV": 3.7, "root_mean_square_fermi_speed_1e6_m_per_s": 0.4, "coupling_weighted_logarithmic_mean_phonon_energy_meV": 11, "coupling_weighted_root_mean_square_phonon_energy_meV": 16, "lambda_times_mean_square_phonon_energy_meV2": 78, "phonon_energy_below_which_half_of_lambda_lies_meV": 11, "highest_phonon_energy_meV": 44}, "structure": {"cell": {"a": 3.888, "c": 6.944}, "sites": [["Pt", "1a", 0, 0, 0], ["Pt", "4i", 0, 0.5, 0.2908], ["Zn", "1c", 0.5, 0.5, 0], ["P", "1b", 0, 0, 0.5]], "relaxed_in": "r²SCAN", "starting_structure": "a calculated one from the Materials Project"}, "ground_state": {"method": "r²SCAN", "program": "dft", "energy_above_hull_meV_per_atom": 0, "magnetic_order": "none"}, "notes_on_the_results": {"notes": ["The values aren't for the structure given, but for the one to which it relaxes again in PBEsol without spin–orbit coupling, where its volume is 1.5% smaller.", "With an eighth of the points on the mesh for the Fermi surface, λ comes out within 1%. The full mesh's density of states is within 3% of the converged one. The phonons' own mesh wasn't refined. At q = (0.5, 0, 0), q = (0.5, 0, 0.5), q = (0.5, 0.5, 0) and q = (0.5, 0.5, 0.5) in the reciprocal axes of the cell that is given, where a distortion would double the primitive cell, the phonons are merely interpolated, so an instability there could be missed."]}, "run_times": {"this_property": ["PBEsol single point, 2 runs (7 atoms): 4 s (100 k-points) and 9 s (810 k-points) on 4 vCPUs (AMD EPYC).", "PBEsol relaxation (7 atoms, 384 k-points, 5 steps): 10 s on 4 vCPUs (AMD EPYC).", "PBEsol+SOC DFPT electron–phonon coupling with its ground state, Boltzmann resistivity and Eliashberg equations (7 atoms, 486 k-points, 18-point q-mesh, 9,216-point fine k- and q-mesh): 69 min on 60 vCPUs (Intel Xeon).", "Together these used 69 vCPU-hours."]}}